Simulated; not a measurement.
{"formula": "Ag2Mg2SeO6", "space_group": "C2/m", "property": "band gap under pressure", "method": {"name": "r²SCAN, from cells of slightly less and more volume with the shape and atoms relaxed, at 0 K", "program": "dft", "known_error": "In our tests of r²SCAN on nine mostly stiff crystals without moments, the gap's dE/d ln V was on average 1.0 eV from the measured one and its dE/dP 7 meV per GPa, though a soft crystal's error per GPa can be many times that."}, "notes": ["The remaining notes are on the crystal's structure and ground state.", "r²SCAN puts Cu's and Ag's filled d levels too high, so such a compound's gap is typically 0.8 to 1.5 eV too narrow, and can close."], "values": {"gap_slope_with_pressure_meV_per_GPa": 27.2, "gap_slope_with_log_volume_eV": -2.05, "least_direct_gap_slope_with_log_volume_eV": -1.4, "hydrostatic_bulk_modulus_GPa": 75.5}, "structure": {"cell": {"a": 5.136, "b": 8.961, "c": 6.12, "beta": 93.85}, "sites": [["Ag", "4g", 0, 0.1594, 0], ["Mg", "4h", 0, 0.3359, 0.5], ["Se", "2c", 0, 0, 0.5], ["O", "4i", 0.3008, 0, 0.6583], ["O", "8j", 0.1342, 0.1503, 0.3348]], "relaxed_in": "r²SCAN", "starting_structure": "a calculated one from the Alexandria database"}, "ground_state": {"method": "r²SCAN", "program": "dft", "energy_above_hull_meV_per_atom": 37, "band_gap_eV": 1.31, "magnetic_order": "none"}, "notes_on_the_results": {"notes": ["With 2% less and more volume (steps of 0.02 in ln V), and the shape and atoms relaxed, the pressure changes by +1.50 and −1.52 GPa, which is a bulk modulus of 75.5 GPa. Each 1% of volume changes a by 0.25%, b by 0.28% and c by 0.56%, and the angles too.", "The r²SCAN gap changes by +40 meV when squeezed and by −42 meV when stretched, so dE/d ln V is −2.05 eV and dE/dP is 27.2 meV per GPa.", "The least direct gap changes by +30 meV when squeezed and by −27 meV when stretched, so its dE/d ln V is −1.40 eV and its dE/dP is 18.6 meV per GPa."]}, "run_times": {"this_property": ["r²SCAN relaxation in a fixed cell, 9 runs (11 atoms, 300 k-points): from 8 s (1 step) to 22 s (4 steps) on 16 vCPUs (AMD EPYC), summing to 2.0 min.", "r²SCAN single point with band energies, 3 runs (11 atoms): from 12 s to 13 s (both of those: 72 k-points, bands at 62 k-points) on 4 vCPUs (AMD EPYC), summing to 37 s.", "Together these used 35 vCPU-minutes."]}}